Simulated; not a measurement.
{"reaction": "[Ru(H₂O)₆]³⁺ + CH₃S⁻ ⇌ [Ru(CH₃S)(H₂O)₅]²⁺ + H₂O", "what": "Binding of CH₃S⁻, to give Ru(III) with 1 × methanethiolate, at a net charge of +2", "ligand": {"name": "methanethiolate", "as_a_neutral_molecule": "CH₄S", "SMILES_without_its_movable_protons,_and_with_its_donors_numbered": "C[S-:1]"}, "about": "An equilibrium in water at 25 °C and infinite dilution, of the sort that decides what wet etches, cleans and polishes dissolve and keep in solution. A complex here has one central atom, and is given in its lowest form found, with whatever number of bound waters that has. Ions and ligands are crossed to fill series, so many of these species would really precipitate, polymerise or react further, or form too slowly to be seen, and none of that is considered.", "series": ["Binding of CH₃S⁻, to give M(III) with 1 × methanethiolate, at a net charge of +2", "Binding of L, with a charge of −1, to give Ru(III) with 1 × L, at a net charge of +2", "Binding of CH₃S⁻, to give Ru(III) with n × methanethiolate, at a net charge of +3 − n"], "method": {"solvent": "There are two models of the water, both inside a continuum. The fuller one gives each solute 12 explicit outer waters, beyond any that are bound to its centre. The other has no outer waters. The continuum has no hydrogen bonds, and hydrates small or highly charged ions too weakly, so without outer waters a reaction that neutralises charge is often too favourable by many powers of ten.", "structures": "The learned potential OrbMol-v2, with a cheap continuum and corrections from DFT, searched the number of bound waters, the donors, the protons' places, the shape and the conformation. The lowest forms were then relaxed in B3LYP-D4 by PySCF, in C-PCM water with SMD's radii, with def2-SVP on H to F, def2-TZVP on heavier atoms (less the main groups' f functions), and diffuse functions on N, chalcogens and halogens. They were ranked by their free energy in ωB97M-V, the main method, less 8 kJ/mol for each bound water, which is our estimate of its gain from outer waters. The lowest was given outer waters, as were any close second and any likely form with one or two more bound waters, which may last only among outer ones. The lowest of those was then taken, by that method and the potential's vibrations, or by DFT's own where those were in doubt. It's used in every method. The model with no outer waters uses the form from which that cluster was begun, which needn't be its own lowest. Except under its clusters, a species is described below as it is with no outer waters.", "outer_waters": "The learned potential searched about 250 arrangements of the outer waters on that form, and B3LYP-D4 relaxed the whole of the likeliest cluster in which the solute keeps its protons and ligands. Its vibrations are from one-sided differences of DFT's forces, less the potential's estimate of their anharmonic error. A solute X has the chemical potential of X(H₂O)₁₂, less that of (H₂O)₁₂ at a twelfth of the liquid's concentration. One minimum so stands for the liquid's many arrangements. Bound waters may come off as it relaxes, which leaves more than 12 outer ones, and those further ones are subtracted at water's own chemical potential. The solute's conformation isn't searched again among the waters, so it may keep an inner hydrogen bond that they would really open. A free ligand, or an ion with only water's ligands, usually has the mean of two or three independent searches. Any CCSD(T) value with outer waters is ωB97M-V's, plus what CCSD(T) changes in the reaction without them, in which each proton is for this counted as H₃O⁺ less H₂O. There is none if a species has another form among the waters.", "free_energies": "All methods share the terms for nuclear motion: a rigid rotor with B3LYP-D4's unscaled harmonic vibrations, from differences of its forces, with Grimme's free-rotor entropy for modes under about 100 cm⁻¹. Small imaginary wavenumbers, which waters' nearly free turns often give, count as real. The terms include the spin's multiplicity and the symmetry number, which for a complex and its clusters is that of its donors on the nearest ideal polyhedron, halved if it's chiral and its ligand isn't. A linear complex has the whole molecule's, if that is larger. Other forms, conformers and orbital degeneracy aren't counted. Solutes are at 1 mol/L, and water is the pure liquid.", "energies": "Final energies are single points by PySCF, in the def2-TZVPD basis with density fitting, in SMD's continuum of water at 25 °C, with SMD18's radii for Br and I and at least 2 Å for each metal. Elements past Kr have def2's scalar-relativistic core potentials, and there is no other relativity, no spin–orbit coupling and no counterpoise correction. The second continuum is C-PCM, with 1.2 times the van der Waals radii (1.32 Å for H, and at least 2.4 Å for metals) and no surface tensions. The values in a vacuum are on the same structures. There most ions with two or more negative charges don't bind their last electrons, which only the basis holds in. Open shells are unrestricted. Several fillings of the centre's open shell were tried where its levels lie close. ", "water": "With outer waters, a water molecule's chemical potential is the step from (H₂O)₁₂ to (H₂O)₁₃, by the means of about 16 searches of each. Without them, it's that of one molecule in the continuum, at 55.34 mol/L.", "properties": "Charges, spins and Wiberg's bond orders are of ωB97M-V's orbitals in SMD, in intrinsic atomic orbitals that are built on the free atoms' Hartree–Fock orbitals. The frontier levels are that calculation's too, where the lowest empty one is often a diffuse state, and the dipole is about the centre of mass.", "tests": "Of 464 species that were searched again with twice the starts, 13 came out over 14 kJ/mol lower with outer waters, which is 2.5 powers of ten in a constant, and 13 as much higher. The largest fall was 25 kJ/mol. Of 925 searches of outer waters on ions that had several, 1 ended over 25 kJ/mol above their middle one, or the lower of two. Such a stray is left out, but wouldn't be noticed in a complex with a ligand, which nearly always has only one. In 189 reactions with no outer waters, ωB97M-V/def2-QZVPPD was 2.9 kJ/mol from the main method on average (4.2% of their free energies' mean size). In 189 reactions with no outer waters, ωB97M-V by Psi4 was 0.9 kJ/mol from the main method on average (1.3% of their free energies' mean size).", "runs": "The runs below include those on rival forms, whose warnings needn't apply to the forms that are used."}, "doubts": ["Some of these results are doubtful; see the notes after them."], "results": [{"model": "with 12 outer waters", "equation": "[Ru(H₂O)₆]³⁺ + CH₃S⁻ ⇌ [Ru(CH₃S)(H₂O)₅]²⁺ + H₂O", "known_error": "Against 553 binding constants that were measured, or follow from measured constants, ωB97M-V's values with 12 outer waters were 2.5 powers of ten off on average (50% of their mean size), with a mean error of +1.8. The other methods' average misses were: PBE0-D3(BJ) 3.3, r²SCAN-D4 2.9, CCSD(T) 2.5 (on 131). Between like-charged cases that differ only in the ion or the ligand, the 2741 changes were off by 67% of their measured mean size, and 92% of the 1754 of a power of ten or more had the right sign. Within one oxidation state, the 2708 changes were off by 67% of their measured mean size, and 92% of the 1736 of a power of ten or more had the right sign. The check of ωB97M-V, whose marks were 2 powers of ten, 50% and 85%, was missed. For the 270 with a ligand that we class, like this one, as binding by one donor, the mean error was +0.3, with a standard deviation of 1.9. For the 51 with this case's charges, the mean error was +0.3, with a standard deviation of 2.1. Too few have this ion or this ligand to give an error for those.", "scatter": "Independent searches of one solute's outer waters scatter by about 6 kJ/mol, which here is a standard deviation of about 1.3 in the value.", "log₁₀ K of binding": {"ωB97M-V": 16.2, "PBE0-D3(BJ)": 18.3, "r²SCAN-D4": 18.2}, "agreement": "The 3 methods agree in sign, and span 2.1, or 13% of ωB97M-V's value. They share the structures and the model of the water, whose errors aren't in that spread."}, {"model": "with no outer waters", "equation": "[Ru(H₂O)₆]³⁺ + CH₃S⁻ ⇌ [Ru(CH₃S)(H₂O)₅]²⁺ + H₂O", "known_error": "Against 553 binding constants that were measured, or follow from measured constants, ωB97M-V's values with no outer waters were 9.3 powers of ten off on average (185% of their mean size), with a mean error of +9.3. The other methods' average misses were: PBE0-D3(BJ) 10.0, r²SCAN-D4 10.1, LC-ωPBE-D3(BJ) 10.4, CCSD(T) 9.1 (on 188). Between like-charged cases that differ only in the ion or the ligand, the 2741 changes were off by 121% of their measured mean size, and 93% of the 1754 of a power of ten or more had the right sign. Within one oxidation state, the 2708 changes were off by 120% of their measured mean size, and 93% of the 1736 of a power of ten or more had the right sign. The check of ωB97M-V, whose marks were 2 powers of ten, 50% and 85%, was missed. For the 270 with a ligand that we class, like this one, as binding by one donor, the mean error was +6.9, with a standard deviation of 5.1. For the 51 with this case's charges, the mean error was +10.5, with a standard deviation of 5.4. Too few have this ion or this ligand to give an error for those.", "log₁₀ K of binding": {"ωB97M-V": 35.0, "PBE0-D3(BJ)": 39.2, "r²SCAN-D4": 39.6, "LC-ωPBE-D3(BJ)": 36.2}, "agreement": "The 4 methods agree in sign, and span 4.6, or 13% of ωB97M-V's value. They share the structures and the model of the water, whose errors aren't in that spread.", "in_another_continuum": {"ωB97M-V in C-PCM": 39.9}}], "free_energy's_parts_kJ_per_mol": {"ωB97M-V energy in a vacuum": -1500.5, "ωB97M-V SMD solvation": 1302.2, "B3LYP-D4 nuclear motion, with spin and symmetry": -1.7, "total with no outer waters": -200.0, "ωB97M-V change to the model with outer waters": 107.3, "total with 12 outer waters": -92.7}, "species": [{"species": "[Ru(H₂O)₆]³⁺", "spin": "doublet", "spins_tried": ["doublet"], "ωB97M-V_⟨S²⟩": 0.752, "coordination_number": 6, "shape": "octahedral", "bonds_to_the_centre": [{"donor": "H₂O", "B3LYP-D4_lengths_Å": [2.025, 2.026, 2.033, 2.034, 2.084, 2.084], "ωB97M-V_bond_orders": [0.41, 0.41, 0.41, 0.41, 0.35, 0.35]}], "ωB97M-V_charges_e": {"Ru": 1.47, "H₂O, on average": 0.26}, "ωB97M-V_spin_on_the_centre": 0.92, "most_positive_proton": {"on": "O", "ωB97M-V_charge_e": 0.459, "B3LYP-D4_bond_length_Å": 0.975}, "ωB97M-V_levels_eV": {"highest filled": -10.667, "lowest empty": -1.834}, "ωB97M-V_dipole_D": 0.03, "ωB97M-V_SMD_solvation_energy_kJ_per_mol": -1990.6, "B3LYP-D4_zero_point_energy_kJ_per_mol": 409.2, "symmetry_number": 24, "searched": {"relaxations by the learned potential": 396, "constitutions ranked by DFT": 6, "forms that DFT began to relax": 10}, "its_clusters_with_outer_waters": [{"hydrogen_bonds_given_to_the_outer_waters": 12, "hydrogen_bonds_taken_from_them": 2, "ωB97M-V_charge_on_them_e": 0.99, "B3LYP-D4_bonds_to_the_centre_Å": {"H₂O": [2.018, 2.02, 2.039, 2.05, 2.105, 2.11]}, "ωB97M-V_chemical_potential_less_that_with_no_outer_waters_kJ_per_mol": -108.7}, {"hydrogen_bonds_given_to_the_outer_waters": 12, "hydrogen_bonds_taken_from_them": 2, "ωB97M-V_charge_on_them_e": 0.98, "B3LYP-D4_bonds_to_the_centre_Å": {"H₂O": [2.026, 2.027, 2.041, 2.057, 2.096, 2.103]}, "ωB97M-V_chemical_potential_less_that_with_no_outer_waters_kJ_per_mol": -104.3}, {"hydrogen_bonds_given_to_the_outer_waters": 12, "hydrogen_bonds_taken_from_them": 2, "ωB97M-V_charge_on_them_e": 1.02, "B3LYP-D4_bonds_to_the_centre_Å": {"H₂O": [2.021, 2.027, 2.031, 2.058, 2.094, 2.121]}, "ωB97M-V_chemical_potential_less_that_with_no_outer_waters_kJ_per_mol": -104.6}]}, {"species": "CH₃S⁻", "spin": "singlet", "ωB97M-V_most_negative_donor's_charge_e": -0.85, "ωB97M-V_levels_eV": {"highest filled": -6.916, "lowest empty": 1.245}, "ωB97M-V_dipole_D": 3.99, "ωB97M-V_SMD_solvation_energy_kJ_per_mol": -248.8, "B3LYP-D4_zero_point_energy_kJ_per_mol": 94.8, "symmetry_number": 3, "searched": {"relaxations by the learned potential": 88, "constitutions ranked by DFT": 1, "forms that DFT began to relax": 1}, "its_clusters_with_outer_waters": [{"hydrogen_bonds_given_to_the_outer_waters": 0, "hydrogen_bonds_taken_from_them": 5, "ωB97M-V_charge_on_them_e": -0.41, "ωB97M-V_chemical_potential_less_that_with_no_outer_waters_kJ_per_mol": -42.9}, {"hydrogen_bonds_given_to_the_outer_waters": 0, "hydrogen_bonds_taken_from_them": 4, "ωB97M-V_charge_on_them_e": -0.39, "ωB97M-V_chemical_potential_less_that_with_no_outer_waters_kJ_per_mol": -34.1}, {"hydrogen_bonds_given_to_the_outer_waters": 0, "hydrogen_bonds_taken_from_them": 5, "ωB97M-V_charge_on_them_e": -0.42, "ωB97M-V_chemical_potential_less_that_with_no_outer_waters_kJ_per_mol": -40.4}]}, {"species": "[Ru(CH₃S)(H₂O)₅]²⁺", "spin": "doublet", "spins_tried": ["doublet"], "ωB97M-V_⟨S²⟩": 0.756, "coordination_number": 6, "shape": "octahedral", "opposite_each_other": ["H₂O and H₂O", "H₂O and H₂O", "H₂O and thiol S of CH₃S"], "bonds_to_the_centre": [{"donor": "thiol S of CH₃S", "B3LYP-D4_lengths_Å": [2.225], "ωB97M-V_bond_orders": [1.16]}, {"donor": "H₂O", "B3LYP-D4_lengths_Å": [2.096, 2.101, 2.102, 2.114, 2.197], "ωB97M-V_bond_orders": [0.33, 0.33, 0.33, 0.32, 0.2]}], "ωB97M-V_charges_e": {"Ru": 1.08, "CH₃S": -0.08, "H₂O, on average": 0.2}, "ωB97M-V_spin_on_the_centre": 0.67, "most_positive_proton": {"on": "O", "ωB97M-V_charge_e": 0.446, "B3LYP-D4_bond_length_Å": 0.973}, "ωB97M-V_levels_eV": {"highest filled": -8.709, "lowest empty": -1.333}, "ωB97M-V_dipole_D": 8.04, "ωB97M-V_SMD_solvation_energy_kJ_per_mol": -906.4, "B3LYP-D4_zero_point_energy_kJ_per_mol": 438.7, "symmetry_number": 4, "searched": {"relaxations by the learned potential": 396, "constitutions ranked by DFT": 9, "forms that DFT began to relax": 10}, "B3LYP-D4_harmonic_wavenumbers_cm⁻¹": "92i 41 109 115 123 133 139 149 154 168 172 188 195 206 211 235 251 321 388 403 416 417 426 477 587 611 614 632 636 703 765 787 801 810 916 951 1314 1408 1416 1588 1600 1602 1603 1610 3036 3142 3148 3714 3715 3716 3718 3727 3784 3785 3787 3789 3804", "B3LYP-D4_atoms_Å": "Ru 0.000 0.000 0.000; C 1.366 2.815 1.002; S 1.063 1.126 1.598; H 0.413 3.330 0.813; H 1.959 2.791 0.077; H 1.923 3.352 1.783; O -1.438 -0.785 1.314; O 1.150 -1.720 0.432; O 1.305 0.683 -1.499; O -1.279 1.567 -0.549; O -0.980 -1.198 -1.559; H -1.111 -1.456 1.940; H -1.933 -0.140 1.849; H 2.104 -1.635 0.256; H 0.862 -2.502 -0.071; H 2.185 0.269 -1.487; H 0.959 0.534 -2.397; H -0.853 2.314 -1.004; H -1.806 1.959 0.169; H -1.557 -1.905 -1.224; H -1.522 -0.688 -2.184", "its_clusters_with_outer_waters": [{"hydrogen_bonds_given_to_the_outer_waters": 10, "hydrogen_bonds_taken_from_them": 4, "ωB97M-V_charge_on_them_e": 0.64, "B3LYP-D4_bonds_to_the_centre_Å": {"thiol S of CH₃S": [2.228], "H₂O": [2.084, 2.098, 2.125, 2.128, 2.226]}, "ωB97M-V_chemical_potential_less_that_with_no_outer_waters_kJ_per_mol": -46.7}], "the_first_cluster's_B3LYP-D4_atoms_Å": "Ru 0.000 0.000 0.000; C 1.308 2.956 0.673; S 1.231 1.273 1.352; H 0.305 3.402 0.626; H 1.748 2.943 -0.333; H 1.942 3.557 1.341; O -1.249 -0.742 1.494; O 1.349 -1.613 0.329; O 1.094 0.661 -1.698; O -1.460 1.462 -0.365; O -1.128 -1.360 -1.353; H -1.171 -1.697 1.754; H -1.332 -0.214 2.334; H 2.161 -1.495 -0.221; H 0.914 -2.473 0.059; H 2.014 0.309 -1.647; H 0.708 0.266 -2.534; H -1.173 2.121 -1.056; H -1.714 1.969 0.462; H -0.991 -2.298 -1.067; H -2.096 -1.145 -1.308; O -2.088 2.682 1.896; H -1.852 2.045 2.609; H -3.041 2.831 1.993; O 0.973 0.052 4.783; H 1.397 -0.546 4.122; H 1.556 0.824 4.831; O -0.441 2.965 -2.321; H 0.387 2.453 -2.238; H -0.203 3.872 -2.074; O 2.080 -1.770 3.011; H 3.048 -1.806 3.041; H 1.846 -1.707 2.056; O 0.610 -3.805 4.085; H 1.060 -4.656 3.976; H 1.243 -3.129 3.737; O 3.400 -0.753 -1.250; H 4.167 -0.360 -0.804; H 3.767 -1.278 -1.980; O -0.220 -3.643 -0.287; H -0.010 -4.541 -0.641; H -0.643 -3.751 0.598; O -0.066 -0.568 -3.742; H -0.615 -0.994 -3.044; H -0.679 -0.010 -4.246; O -1.251 -3.348 2.196; H -0.618 -3.584 2.926; H -2.127 -3.647 2.485; O -3.545 -0.196 -1.221; H -2.990 0.538 -0.874; H -4.118 -0.449 -0.481; O -1.409 0.708 3.716; H -0.532 0.519 4.153; H -2.090 0.420 4.343; O 0.362 -6.135 -1.271; H -0.030 -6.303 -2.142; H 1.312 -6.286 -1.400"}], "notes_on_the_results": {"doubts": ["CH₃S⁻: In a cluster with outer waters: It has an imaginary wavenumber of 119i cm⁻¹, which was counted as real, so it may not be a minimum."]}, "run_times": ["a search by a learned potential (OrbMol-v2, with a cheap continuum), with single points by B3LYP-D4 in C-PCM water in PySCF, 6 runs (3 to 21 atoms): 18 to 255 s each on 8 vCPUs (AMD EPYC).", "relaxation of the likeliest forms by B3LYP-D4 in C-PCM water, in PySCF, 5 runs (19 to 21 atoms): 404 to 1,119 s each on 8 vCPUs (AMD EPYC).", "a search by a learned potential (OrbMol-v2, with a cheap continuum), with single points and forces by B3LYP-D4 in C-PCM water in PySCF, 2 runs (19 to 21 atoms): 160 to 246 s each on 8 vCPUs (AMD EPYC, Intel Xeon).", "relaxation of the likeliest forms by B3LYP-D4 in C-PCM water, in PySCF, 2 runs (3 to 5 atoms): 17 to 29 s each on 4 vCPUs (AMD EPYC).", "vibrations by B3LYP-D4 in C-PCM water, in PySCF, 2 runs (3 to 5 atoms): 5 to 18 s each on 4 vCPUs (AMD EPYC).", "def2-TZVPD single points in PySCF, in four functionals in SMD water, and in ωB97M-V also in C-PCM and a vacuum, 9 runs (3 to 21 atoms): 11 to 816 s each on 4 vCPUs (AMD EPYC, Intel Xeon).", "vibrations by B3LYP-D4 in C-PCM water, in PySCF, 2 runs (19 to 21 atoms): 388 to 575 s each on 16 vCPUs (AMD EPYC).", "a search of outer waters by a learned potential (OrbMol-v2, with a cheap continuum), 7 runs (41 to 57 atoms): 345 to 1,204 s each on 32 vCPUs (AMD EPYC, Intel Xeon).", "relaxation with outer waters by B3LYP-D4 in C-PCM water, in PySCF, 7 runs (41 to 57 atoms): 333 to 1,447 s each on 16 vCPUs (AMD EPYC, Intel Xeon).", "vibrations with outer waters by B3LYP-D4 in C-PCM water, in PySCF, 16 runs (41 to 57 atoms): 874 to 2,785 s each on 32 vCPUs (AMD EPYC, Intel Xeon).", "def2-TZVPD single points in PySCF, in three functionals in SMD water, 3 runs (55 atoms): 1,145 to 2,246 s each on 16 vCPUs (AMD EPYC).", "def2-TZVPD single points in PySCF, in three functionals in SMD water, 3 runs (41 atoms): 575 to 874 s each on 8 vCPUs (AMD EPYC, Intel Xeon).", "def2-TZVPD single points in PySCF, in three functionals in SMD water (57 atoms): 1,025 s on 32 vCPUs (AMD EPYC)."]}